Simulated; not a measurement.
{"subject": "a clean grain boundary", "material": "Al (fcc)", "boundary": "Σ49 (9-14)[11-2] symmetric tilt boundary", "method": "Plane-wave PAW DFT in our DFT code, at 0 K, without vibrations or spin–orbit coupling. The cell is a periodic bicrystal of 132 atoms, with two equivalent boundaries about 14 Å apart. r²SCAN relaxed its atoms (to 0.01 eV/Å, from a shaken start in place of the program's test for saddles) and its third vector, with the other two held at r²SCAN's bulk lattice. The boundary's energy is the bicrystal's excess over the perfect crystal, on the same k-points in the plane. The work of separation is the energy to part one boundary into two faces in the same repeat, so it has no plastic work and no larger reconstruction. The faces are as the cut leaves them, and may keep part of the boundary. r²SCAN relaxed the faces on a coarser mesh, and their energy is on the bicrystal's. The values in PBEsol and RPBE are single points on r²SCAN's structures, scaled evenly to each method's own bulk volume. The bicrystal's mesh has 46 k-points, a Gaussian smearing of 0.15 eV is extrapolated to none, and the smooth cutoff's middle is 450 eV in r²SCAN, 450 eV in PBEsol and 450 eV in RPBE. The search for lower electronic states was on for these energies.", "search": "Potentials only proposed the structures. 1,693 trials, many with annealing, varied the grains' slide and the boundary's number of atoms, in one coincidence cell alone. Most ran on the learned potential NEP89, and the learned potential PET-MAD ranked the best. The first two searches, which were independent, ended on the same energy. r²SCAN relaxed 3 candidates, and this is the lowest that ended soundly, or the simplest within 0.003 J/m² plus 0.7% of it. The cut is the weakest that the potential found among 104 flat and wavy ones, with the two weakest compared in r²SCAN.", "lab_check": "This sort missed its lab check, of clean boundaries in metals. The median of three of our higher-energy boundaries stood for a polycrystal. The energies were measured hot, and ours are at 0 K. Works of separation are unchecked.", "our_tests": "These are of samples from all our crystals. Of 62 boundaries searched again, about three times as long and from other seeds, 4 fell by 3 to 5% in energy and no other by over 1%. In 30, grains 1.7 times as thick changed the energy by 1.3% on average (at most 6.5%), and the excess volume by 0.03 Å (10% of its mean). Relaxing 13 again, with no symmetry and the program's own tolerances and test for saddles, left 12 within 0.5%, while one grain of the other transformed. On six, VASP's r²SCAN was within 3% of our DFT code's in the work of separation, and in the energy within 4%, or 0.003 J/m² for a twin of 0.02.", "geometry": {"relation": "The upper grain is the lower one turned by 180° about the boundary's normal.", "disorientation_deg": 43.6, "lower_grain's_directions": {"x": "[11-2]", "y": "[-1 11 5]"}, "r²SCAN_lattice_constants_A": [3.995, 3.995, 3.995], "in_series": ["symmetric tilt about [11-2], at 88.8° (the tilt angle, which is 0° on (1-10))"]}, "boundary_energy_J_m2": {"r²SCAN": 0.703, "PBEsol": 0.605, "RPBE": 0.532}, "work_of_separation_J_m2": {"r²SCAN": 1.6, "PBEsol": 1.77, "RPBE": 1.32}, "agreement": "The methods agree on the sign of the boundary's energy, and span 24% of r²SCAN's value. The methods agree on the sign of the work of separation, and span 28% of r²SCAN's value.", "r²SCAN_plain_faces": {"about": "r²SCAN relaxed the perfect crystal's slab, 14 Å thick or more and in its smallest repeat, at the flat cut on this plane that the potential found weakest. Where the grains' planes differ, it's the mean of their two slabs. The work to those faces is the work of that cleaving less the boundary's energy.", "work_of_cleaving_the_perfect_crystal_J_m2": 2.32, "work_of_separation_to_those_faces_J_m2": 1.61}, "r²SCAN_form": {"about": "A bond joins atoms within 3.41 Å. An atom is disturbed if its nearest shells, of twelve or more atoms, lie, as a root mean square, over a tenth of the shortest bond from their places in either grain. A hole's radius is the distance from its middle to the nearest nucleus. Counts are for one boundary.", "excess_volume_A3_per_A2": 0.48, "repeat_in_coincidence_cells": 1, "repeat's_area_A2": 79.0, "the_boundary's_plane_is": "no mirror or glide plane", "disturbed_atoms_per_nm2": 29.1, "net_bonds_missing_per_nm2": 16.5, "bonds_cut_in_separation_per_nm2": 39.2, "shortest_distances_A": {"bicrystal": {"Al–Al": 2.5}, "bulk": {"Al–Al": 2.82}}, "roomiest_hole's_radius_A": {"bicrystal": 2.4, "bulk": 2.0}}, "r²SCAN_sites": {"about": "The 12 most disturbed of the boundary's unlike sites, and then the bulk's.", "columns": ["element", "height_over_the_boundary_A", "in_each_repeat", "bonds", "shortest_bond_A", "mean_bond_A", "voronoi_volume_A3"], "rows": [["Al", 0.12, 1, 11, 2.81, 2.88, 18.0], ["Al", 0.12, 1, 13, 2.9, 3.06, 19.9], ["Al", 0.08, 1, 9, 2.63, 2.71, 15.9], ["Al", 0.12, 1, 11, 2.76, 2.84, 17.1], ["Al", 0.11, 1, 13, 2.85, 3.01, 19.2], ["Al", 1.4, 1, 10, 2.55, 2.78, 16.7], ["Al", 1.37, 1, 10, 2.5, 2.76, 16.1], ["Al", 0.66, 1, 10, 2.72, 2.92, 19.6], ["Al", -1.13, 1, 10, 2.5, 2.76, 16.2], ["Al", -1.15, 1, 10, 2.55, 2.79, 16.8], ["Al", -1.24, 1, 10, 2.7, 2.82, 17.5], ["Al", -1.55, 1, 11, 2.64, 2.91, 18.1], ["Al", "bulk", null, 12, 2.82, 2.82, 15.9]]}, "r²SCAN_other_forms": [{"repeat_in_coincidence_cells": 1, "boundary_energy_J_m2": 0.719, "excess_volume_A3_per_A2": 0.49}, {"repeat_in_coincidence_cells": 1, "boundary_energy_J_m2": 0.723, "excess_volume_A3_per_A2": 0.52}], "r²SCAN_structure": {"about": "The relaxed bicrystal, in Cartesian Å. One boundary lies at z = 13.80, and the other at about 0.", "cell": [[4.892, 0.0, 0.0], [-1.631, 16.144, 0.0], [0.0, 0.0, 27.595]], "atoms": ["Al 2.17 3.81 0.08", "Al 1.30 6.52 0.11", "Al 2.13 12.73 0.12", "Al 2.91 9.94 0.12", "Al 0.43 0.02 0.12", "Al 4.58 2.69 0.66", "Al 0.46 9.02 1.37", "Al 1.23 15.23 1.40", "Al 3.78 5.48 1.46", "Al -0.31 11.75 1.52", "Al 2.09 1.71 1.80", "Al 2.89 8.00 2.11", "Al -1.24 14.24 2.21", "Al 1.25 4.44 2.47", "Al 2.11 10.78 2.63", "Al 4.53 0.80 2.80", "Al 0.46 7.01 3.13", "Al 1.23 13.29 3.27", "Al 3.71 3.41 3.40", "Al -0.40 9.76 3.76", "Al 0.42 15.95 3.91", "Al 2.90 6.04 4.11", "Al -1.19 12.35 4.29", "Al 1.26 2.43 4.45", "Al 2.07 8.73 4.68", "Al 2.88 14.97 4.86", "Al 0.44 5.04 5.11", "Al 1.26 11.35 5.32", "Al 3.71 1.45 5.47", "Al -0.38 7.72 5.70", "Al 0.44 13.98 5.91", "Al 2.89 4.06 6.09", "Al 3.69 10.37 6.34", "Al 1.26 0.47 6.52", "Al 2.07 6.73 6.70", "Al 2.88 13.02 6.92", "Al 0.44 3.07 7.12", "Al 1.24 9.37 7.33", "Al 2.08 15.63 7.52", "Al -0.38 5.72 7.69", "Al 0.43 12.04 7.95", "Al 2.88 2.11 8.13", "Al 3.69 8.37 8.31", "Al -0.38 14.64 8.57", "Al 2.05 4.75 8.71", "Al 2.89 11.05 8.91", "Al 0.45 1.12 9.19", "Al 1.24 7.36 9.34", "Al 2.08 13.66 9.60", "Al 4.51 3.74 9.75", "Al 0.42 10.05 9.91", "Al 2.92 0.15 10.13", "Al 3.71 6.34 10.27", "Al -0.38 12.69 10.66", "Al 2.08 2.82 10.76", "Al 2.85 9.07 10.87", "Al -1.17 15.28 11.27", "Al 1.19 5.33 11.41", "Al 2.06 11.64 11.54", "Al 4.55 1.87 11.83", "Al 0.41 8.11 11.91", "Al 1.31 14.39 12.24", "Al 3.61 4.36 12.52", "Al -0.51 10.60 12.56", "Al 2.08 0.88 12.64", "Al 2.84 7.10 12.66", "Al 1.09 12.34 13.88", "Al 1.96 9.62 13.91", "Al 0.35 6.21 13.92", "Al 1.13 3.41 13.92", "Al 2.84 16.12 13.92", "Al -1.32 13.45 14.46", "Al 2.80 7.13 15.17", "Al 2.03 0.92 15.20", "Al -0.52 10.66 15.26", "Al 3.57 4.39 15.31", "Al 1.17 14.43 15.60", "Al 0.37 8.15 15.91", "Al 4.50 1.90 16.00", "Al 2.01 11.71 16.27", "Al 1.15 5.37 16.43", "Al -1.27 15.35 16.60", "Al 2.80 9.13 16.93", "Al 2.03 2.85 17.07", "Al -0.45 12.73 17.20", "Al 3.66 6.39 17.56", "Al 2.84 0.19 17.71", "Al 0.36 10.10 17.91", "Al 4.45 3.79 18.08", "Al 2.00 13.71 18.25", "Al 1.19 7.42 18.48", "Al 0.38 1.17 18.66", "Al 2.82 11.10 18.91", "Al 2.00 4.79 19.12", "Al -0.45 14.69 19.27", "Al 3.64 8.43 19.50", "Al 2.82 2.16 19.71", "Al 0.38 12.08 19.89", "Al -0.43 5.77 20.14", "Al 2.01 15.68 20.32", "Al 1.19 9.41 20.49", "Al 0.38 3.12 20.71", "Al 2.83 13.07 20.92", "Al 2.02 6.78 21.12", "Al 1.18 0.51 21.32", "Al 3.64 10.42 21.49", "Al 2.83 4.10 21.75", "Al 0.38 14.03 21.93", "Al -0.43 7.77 22.11", "Al 3.64 1.50 22.37", "Al 1.21 11.40 22.51", "Al 0.38 5.09 22.71", "Al 2.81 15.03 22.99", "Al 2.02 8.78 23.14", "Al 1.18 2.48 23.39", "Al -1.25 12.40 23.54", "Al 2.84 6.09 23.71", "Al 0.34 15.99 23.93", "Al -0.45 9.80 24.07", "Al 3.64 3.46 24.46", "Al 1.18 13.33 24.56", "Al 0.42 7.08 24.67", "Al 4.43 0.87 25.07", "Al 2.07 10.82 25.21", "Al 1.20 4.50 25.34", "Al -1.28 14.28 25.63", "Al 2.85 8.04 25.71", "Al 1.95 1.75 26.04", "Al -0.34 11.78 26.32", "Al 3.77 5.55 26.36", "Al 1.18 15.26 26.44", "Al 0.42 9.05 26.46"]}, "run_times": ["search for the boundary's low forms, on the learned potential NEP89 (in LAMMPS) and the learned potential PET-MAD, 2 runs: 475 to 506 s each on 16 vCPUs (AMD EPYC, Intel Xeon).", "r²SCAN relaxation of the bulk, in our DFT code (1 atoms): 8 s on 16 vCPUs (AMD EPYC).", "r²SCAN relaxation of one form of the boundary, with single points of it and of the perfect crystal, in our DFT code, 3 runs (132 to 136 atoms): 55 to 82 s each on 32 vCPUs (AMD EPYC).", "r²SCAN single points of the bicrystal and the perfect crystal, in our DFT code, 3 runs (132 to 136 atoms): 232 to 337 s each on 32 vCPUs (AMD EPYC 9755).", "search for the weakest cut, on the learned potential PET-MAD (132 atoms): 124 s on 16 vCPUs (AMD EPYC).", "r²SCAN relaxation and single point of the cleaved cell, in our DFT code, 2 runs (132 atoms): 165 to 168 s each on 32 vCPUs (AMD EPYC).", "PBEsol relaxation of the bulk, in our DFT code (1 atoms): 8 s on 16 vCPUs (AMD EPYC).", "PBEsol single points of the bicrystal and the perfect crystal, in our DFT code (132 atoms): 128 s on 32 vCPUs (AMD EPYC 9755).", "PBEsol single point of the cleaved cell, in our DFT code (132 atoms): 204 s on 32 vCPUs (AMD EPYC 9755).", "RPBE relaxation of the bulk, in our DFT code (1 atoms): 9 s on 16 vCPUs (AMD EPYC).", "RPBE single points of the bicrystal and the perfect crystal, in our DFT code (132 atoms): 213 s on 32 vCPUs (AMD EPYC 9755).", "RPBE single point of the cleaved cell, in our DFT code (132 atoms): 218 s on 32 vCPUs (AMD EPYC 9755).", "search for the perfect crystal's weakest flat cut, on the learned potential PET-MAD (70 atoms): 36 s on 8 vCPUs (AMD EPYC).", "r²SCAN relaxation and single point of the cleaved cell, in our DFT code (70 atoms): 155 s on 16 vCPUs (AMD EPYC 9755)."]}